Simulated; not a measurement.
{"material": "amorphous SiO₂/largely crystalline HfO₂ with an oxide layer of 75% Ba and 25% Mg", "family": "dipole layers between amorphous silica and largely crystalline hafnia", "design": {"dopant": "Ba", "codopant": "Mg", "share": 25}, "added_cations_1e14_per_cm2": {"Ba": 5.44, "Mg": 1.81}, "method": "Learned potentials made this structure. NEP89 quenched the two films, and PET-MAD relaxed them, and then, with every mass set to 25 u, melted the middle of the stack at 5000 K, held it at 3200 K for 4.5 ps, cooled it to 1400 K in 9 ps and then to 100 K, and relaxed it. r²SCAN at 500 eV (PAW, Γ point, dipole correction) then relaxed it for up to 12 steps, towards 0.12 eV/Å. Atoms tagged 0 stayed where the potentials put them, and those tagged 2 moved as one body. The undoped stacks' and crystalline oxides' values were calculated beforehand in the DFT code, with the same PAW files. A threshold shift is the vacuum step of a blank, which is the same stack with a layer of HfO₂, less this stack's.", "check_against_measurements": "This method missed its check: for six elements, differences between mean shifts were 0.32 V off, where 0.25 was allowed and predicting no change gives 0.44. That supports a large change's direction, and not its size. The other quantities are unchecked. No measured shift was compared for Ba.", "limits": "There is no silicon channel, gate metal or fixed charge, and the layer was put at the interface by hand. The potentials have no explicit long-range electrostatics. PET-MAD's energies favour large dipoles more than r²SCAN's do, so it probably exaggerates differences between layers. The slab's free faces can set its gap. The melt's height is fixed by an assumed volume for each oxide, which the added thickness mostly repeats.", "note": "This is one small glass. Its step scatters from glass to glass by 0.6 to 1.2 V, depending on the layer, so only the mean of many is a prediction. A state's shares are as the DFT code divides it among the atoms, and another division would give other shares.", "zero_of_the_shifts": "The blank only adds HfO₂ to HfO₂, which should shift nothing, yet its vacuum step lies 0.26 ± 0.05 V from that of the stack with no layer, for an unknown cause. So the zero of these shifts is unsure by about that much, and those from the blank were mostly more negative than the measured ones.", "threshold_shift_of_all_cells_V": {"mean": -1.314, "standard_error": 0.082, "cells": 126, "mean_from_the_stack_with_no_layer": -1.048}, "r2SCAN": {"vacuum_step_hafnia_less_silica_eV": -0.027, "slab_gap_eV": 3.871, "highest_filled_state_shares": {"O": 0.95, "Si": 0.0, "Hf": 0.04, "Mg": 0.0, "Ba": 0.01}, "lowest_empty_state_shares": {"O": 0.57, "Si": 0.07, "Hf": 0.04, "Mg": 0.01, "Ba": 0.31}, "threshold_shift_V": -1.617, "largest_force_left_eV_per_angstrom": 0.079, "dopants": {"Ba": {"effective_coordination_number": 5.12, "oxygen_bond_angstrom": 2.643, "share_of_its_oxygens_on_Si": 0.56, "share_of_its_oxygens_on_Hf": 0.48}, "Mg": {"effective_coordination_number": 4.56, "oxygen_bond_angstrom": 2.024, "share_of_its_oxygens_on_Si": 0.8, "share_of_its_oxygens_on_Hf": 0.2}}, "Si_O_Si_bridges": 42, "oxygens_on_one_Si": 12, "O_O_bonds": 0}, "structure_from_the_learned_potentials": {"cell_angstrom": [10.5, 10.5, 29.0], "elements": "O O O O O O Si Si Si O O O Si O Si Si Si Si O O O O O Si O O O Si O O Si O O O Si O O O Si O O Si O O O O O Si Si O Si O O O O O Si O O Si O Si O Si Si Si O O Si O O O O Hf Hf O Hf Hf O O Hf O O O Hf O O O O O O O Hf O Hf O O O O O Hf Hf O O O Hf Hf Hf O Hf O Hf O O O Hf O Hf O O O O O Hf O O O O O Hf O O Hf O Hf O O O Hf O O Hf Hf O O O Mg O O Ba Mg Ba O O Ba O Ba O Ba Ba", "tags": "1100110000001101000110000111010110110110110000010000101110000101010101111222211212222121212221212122212221121111211212122121111222121111111122121111111111111111", "positions_angstrom": [[0.252, 9.394, 12.343], [3.045, 5.354, 10.652], [2.245, 6.961, 5.925], [9.739, 0.756, 5.139], [0.375, 1.229, 10.929], [6.453, 10.213, 10.421], [4.377, 3.445, 6.707], [8.325, 4.834, 6.487], [2.793, 5.748, 6.854], [3.972, 4.904, 6.074], [1.731, 2.239, 8.777], [9.006, 8.667, 5.466], [3.712, 0.614, 11.438], [2.887, 9.804, 11.896], [6.05, 4.673, 8.715], [7.582, 0.396, 11.408], [5.438, 9.182, 6.543], [8.047, 7.608, 6.264], [8.058, 1.578, 6.91], [2.796, 1.96, 11.311], [3.963, 7.731, 10.671], [2.16, 9.079, 7.676], [0.265, 2.458, 6.715], [9.608, 6.411, 8.498], [4.755, 3.789, 8.267], [6.949, 4.026, 9.901], [2.544, 7.466, 13.076], [10.468, 10.153, 10.995], [3.973, 8.956, 5.868], [8.854, 4.334, 11.756], [6.451, 1.424, 6.787], [7.716, 1.992, 11.326], [2.288, 4.342, 13.134], [10.213, 9.863, 7.346], [9.533, 5.799, 11.604], [1.046, 3.758, 10.786], [1.187, 9.284, 5.268], [5.45, 6.013, 9.467], [1.865, 4.846, 11.695], [9.506, 5.06, 7.6], [9.23, 6.215, 10.04], [0.156, 7.828, 16.524], [5.422, 9.258, 8.186], [1.712, 4.614, 7.325], [3.032, 2.526, 6.593], [6.487, 8.022, 6.137], [5.645, 2.652, 6.075], [3.855, 6.406, 9.721], [9.346, 2.083, 6.049], [3.34, 6.514, 8.166], [2.411, 8.58, 6.14], [6.914, 4.845, 7.334], [4.839, 0.927, 12.518], [8.411, 7.38, 7.872], [8.867, 10.164, 10.719], [7.426, 10.329, 12.899], [1.484, 2.272, 10.388], [0.404, 7.352, 8.269], [8.251, 6.157, 5.55], [1.647, 2.975, 7.348], [6.047, 0.08, 5.984], [3.548, 8.338, 12.205], [5.942, 1.275, 8.32], [7.408, 3.594, 11.432], [10.173, 9.781, 5.725], [5.452, 0.024, 9.188], [8.738, 3.546, 5.565], [4.056, 0.348, 9.868], [0.667, 8.96, 8.29], [6.411, 3.958, 12.614], [9.16, 7.158, 16.681], [0.711, 9.415, 9.791], [5.717, 4.322, 20.074], [2.003, 4.566, 22.329], [9.0, 4.56, 22.335], [0.251, 0.425, 22.037], [0.256, 7.15, 23.43], [7.059, 8.46, 19.82], [8.504, 9.695, 16.125], [7.254, 5.676, 22.05], [9.071, 0.439, 17.644], [7.254, 0.426, 22.044], [5.505, 6.006, 23.861], [0.235, 3.147, 21.846], [3.752, 1.897, 23.43], [5.872, 6.545, 16.616], [2.001, 0.757, 23.847], [1.945, 9.77, 20.238], [5.5, 3.194, 23.815], [5.551, 9.778, 20.284], [2.011, 8.45, 23.793], [3.77, 8.399, 21.842], [0.247, 1.898, 23.429], [9.193, 1.699, 19.387], [3.761, 7.152, 23.43], [9.264, 4.603, 16.272], [9.007, 8.447, 23.807], [3.185, 2.84, 17.003], [2.007, 6.01, 23.853], [1.994, 3.197, 23.796], [5.506, 9.812, 22.326], [0.396, 8.518, 19.694], [9.003, 0.752, 23.855], [3.755, 0.426, 22.035], [5.511, 8.448, 23.805], [7.207, 2.924, 19.473], [5.578, 0.477, 17.226], [5.506, 4.561, 22.338], [5.207, 7.4, 19.507], [3.515, 2.977, 18.869], [1.881, 1.928, 19.325], [5.647, 5.728, 18.506], [5.497, 0.752, 23.853], [7.384, 1.569, 17.609], [1.959, 4.409, 20.216], [7.25, 1.898, 23.437], [6.974, 9.514, 18.11], [9.002, 9.811, 22.328], [7.56, 6.877, 18.65], [9.009, 6.004, 23.859], [3.76, 3.148, 21.849], [3.706, 5.141, 18.248], [3.758, 5.674, 22.045], [7.261, 8.127, 16.661], [8.999, 6.931, 12.584], [7.197, 4.302, 17.985], [5.506, 1.298, 15.436], [8.993, 3.195, 23.813], [7.248, 3.145, 21.852], [2.004, 9.816, 22.322], [9.001, 9.31, 20.072], [0.252, 5.673, 22.044], [3.758, 8.97, 19.636], [10.4, 6.63, 19.23], [0.271, 2.92, 19.775], [5.85, 9.205, 15.711], [4.035, 9.772, 17.848], [1.302, 6.66, 16.844], [1.786, 5.765, 18.721], [0.388, 4.238, 18.218], [0.25, 8.397, 21.844], [7.258, 7.152, 23.437], [9.078, 5.384, 18.056], [7.26, 8.396, 21.847], [0.478, 8.354, 15.038], [9.982, 1.544, 16.38], [5.728, 10.264, 13.965], [4.941, 8.534, 13.018], [2.338, 7.519, 19.377], [7.462, 3.268, 15.565], [0.564, 7.656, 13.15], [1.05, 3.634, 15.788], [0.19, 9.058, 17.698], [8.874, 4.243, 20.017], [3.673, 7.736, 15.597], [5.258, 1.922, 18.836], [4.345, 3.056, 13.75], [0.651, 5.959, 11.849], [6.838, 7.677, 11.394], [9.744, 0.083, 14.253]]}, "structure_after_r2SCAN": {"cell_angstrom": [10.5, 10.5, 29.0], "elements": "O O O O O O Si Si Si O O O Si O Si Si Si Si O O O O O Si O O O Si O O Si O O O Si O O O Si O O Si O O O O O Si Si O Si O O O O O Si O O Si O Si O Si Si Si O O Si O O O O Hf Hf O Hf Hf O O Hf O O O Hf O O O O O O O Hf O Hf O O O O O Hf Hf O O O Hf Hf Hf O Hf O Hf O O O Hf O Hf O O O O O Hf O O O O O Hf O O Hf O Hf O O O Hf O O Hf Hf O O O Mg O O Ba Mg Ba O O Ba O Ba O Ba Ba", "tags": "1100110000001101000110000111010110110110110000010000101110000101010101111222211212222121212221212122212221121111211212122121111222121111111122121111111111111111", "positions_angstrom": [[0.074, 9.42, 12.194], [3.072, 5.402, 10.64], [2.245, 6.961, 5.925], [9.739, 0.756, 5.139], [0.3, 1.314, 10.906], [6.385, 10.226, 10.41], [4.377, 3.445, 6.707], [8.325, 4.834, 6.487], [2.793, 5.748, 6.854], [3.972, 4.904, 6.074], [1.731, 2.239, 8.777], [9.006, 8.667, 5.466], [3.674, 0.691, 11.383], [2.845, 9.886, 11.861], [6.05, 4.673, 8.715], [7.583, 0.423, 11.29], [5.438, 9.182, 6.543], [8.047, 7.608, 6.264], [8.058, 1.578, 6.91], [2.733, 2.017, 11.293], [3.954, 7.816, 10.569], [2.16, 9.079, 7.676], [0.265, 2.458, 6.715], [9.608, 6.411, 8.498], [4.755, 3.789, 8.267], [6.978, 4.029, 9.863], [2.531, 7.503, 12.924], [10.388, 10.232, 10.871], [3.973, 8.956, 5.868], [8.902, 4.31, 11.72], [6.451, 1.424, 6.787], [7.71, 2.019, 11.282], [2.212, 4.386, 13.061], [10.213, 9.863, 7.346], [9.517, 5.807, 11.585], [1.031, 3.843, 10.688], [1.187, 9.284, 5.268], [5.461, 6.02, 9.457], [1.844, 4.919, 11.624], [9.506, 5.06, 7.6], [9.19, 6.231, 10.027], [0.202, 8.097, 16.236], [5.422, 9.258, 8.186], [1.712, 4.614, 7.325], [3.032, 2.526, 6.593], [6.487, 8.022, 6.137], [5.645, 2.652, 6.075], [3.877, 6.444, 9.702], [9.346, 2.083, 6.049], [3.34, 6.514, 8.166], [2.411, 8.58, 6.14], [6.914, 4.845, 7.334], [4.836, 1.037, 12.404], [8.411, 7.38, 7.872], [8.82, 10.261, 10.452], [7.505, 10.324, 12.766], [1.435, 2.33, 10.369], [0.404, 7.352, 8.269], [8.251, 6.157, 5.55], [1.647, 2.975, 7.348], [6.047, 0.08, 5.984], [3.53, 8.415, 12.098], [5.942, 1.275, 8.32], [7.427, 3.619, 11.394], [10.173, 9.781, 5.725], [5.405, 0.034, 9.174], [8.738, 3.546, 5.565], [3.998, 0.398, 9.808], [0.667, 8.96, 8.29], [6.435, 4.029, 12.56], [9.217, 7.411, 16.342], [0.757, 9.515, 9.746], [5.731, 4.588, 19.716], [2.03, 4.853, 21.96], [9.027, 4.847, 21.966], [0.278, 0.712, 21.668], [0.284, 7.436, 23.062], [7.068, 8.691, 19.467], [8.526, 9.957, 15.838], [7.282, 5.962, 21.681], [9.045, 0.62, 17.462], [7.282, 0.713, 21.675], [5.533, 6.293, 23.492], [0.263, 3.433, 21.477], [3.78, 2.184, 23.061], [5.942, 6.727, 16.246], [2.029, 1.044, 23.478], [1.974, 10.043, 19.87], [5.527, 3.481, 23.446], [5.581, 10.034, 19.906], [2.039, 8.736, 23.424], [3.798, 8.686, 21.473], [0.275, 2.185, 23.06], [9.207, 1.972, 19.129], [3.788, 7.438, 23.061], [9.276, 4.869, 15.912], [9.034, 8.734, 23.438], [3.276, 3.107, 16.559], [2.034, 6.297, 23.484], [2.022, 3.483, 23.427], [5.534, 10.098, 21.957], [0.434, 8.766, 19.363], [9.03, 1.038, 23.486], [3.783, 0.713, 21.666], [5.538, 8.735, 23.436], [7.243, 3.181, 19.159], [5.605, 0.685, 16.993], [5.533, 4.848, 21.969], [5.227, 7.647, 19.121], [3.516, 3.253, 18.452], [1.873, 2.212, 18.862], [5.682, 5.958, 18.144], [5.525, 1.038, 23.484], [7.38, 1.786, 17.412], [1.992, 4.656, 19.843], [7.278, 2.184, 23.068], [7.012, 9.741, 17.777], [9.029, 10.098, 21.959], [7.579, 7.121, 18.285], [9.037, 6.291, 23.49], [3.788, 3.434, 21.48], [3.724, 5.413, 17.851], [3.786, 5.96, 21.676], [7.311, 8.342, 16.321], [8.964, 6.9, 12.591], [7.23, 4.53, 17.645], [5.594, 1.461, 15.193], [9.021, 3.482, 23.444], [7.276, 3.431, 21.483], [2.032, 10.102, 21.953], [9.026, 9.612, 19.657], [0.28, 5.959, 21.675], [3.773, 9.212, 19.308], [10.421, 6.898, 18.871], [0.289, 3.196, 19.415], [5.863, 9.38, 15.454], [4.028, 9.978, 17.5], [1.339, 6.92, 16.516], [1.806, 6.026, 18.374], [0.399, 4.52, 17.864], [0.278, 8.684, 21.476], [7.286, 7.438, 23.068], [9.092, 5.641, 17.698], [7.288, 8.683, 21.478], [0.551, 8.668, 14.783], [9.958, 1.778, 16.229], [5.78, 10.412, 13.783], [4.927, 8.628, 12.89], [2.358, 7.763, 19.058], [7.537, 3.413, 15.283], [0.549, 7.757, 13.031], [0.998, 3.788, 15.494], [0.228, 9.323, 17.387], [8.901, 4.522, 19.662], [3.706, 7.949, 15.437], [5.207, 2.174, 18.497], [4.315, 3.174, 13.758], [0.634, 6.032, 11.755], [6.847, 7.725, 11.428], [9.88, 0.377, 14.085]]}, "run_times": ["melt and quench of 2 cells with the learned potential PET-MAD, 64 runs (160 atoms): 1,938 to 5,224 s each on 4 vCPUs (AMD EPYC, Intel Xeon).", "r²SCAN relaxation, 127 runs (160 atoms): 118 to 1,087 s each on 16 vCPUs (AMD EPYC, Intel Xeon).", "HSE06 single point, 4 runs (160 atoms): 480 to 941 s each on 16 vCPUs (AMD EPYC, Intel Xeon)."]}